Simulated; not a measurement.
{"formula": "Mn5In3O12", "space_group": "P1", "property": "relaxed structure and formation energy", "method": {"name": "r²SCAN+U (U = 1.7 eV on Mn)", "program": "dft", "known_error": "On oxides and halides with a U in our tests, it missed measured formation enthalpies by 0.03 eV per atom and volumes by 1% on average. Its competing phases and elements may have used any of our builds. Put on one zero, their energies agreed within 0.13 meV per atom in nine of ten, but about one magnetic run in fifty ended in another state."}, "notes": ["A learned potential took the relaxation's first steps, and DFT finished it. No distortion of lower symmetry was looked for, except any that an order of spins or orbitals brings, so the crystal may be unstable against one.", "The hull is built from a list of measured and predicted phases of these elements, in the same method. Most of those were relaxed by a learned potential and then loosely by DFT, which in a few left the potential's cell as it was.", "The energies of the metals with a U, and of O₂, F₂ and Cl₂, each have a shift that is fitted to measured formation enthalpies.", "The states at the Fermi level are averaged over about 0.1 eV.", "A label such as Mn1 counts that element's sites, in the structure's order.", "The formation energy is relative to Mn's fitted energy, tetragonal In and O₂'s fitted energy.", "Our list of phases has no other structure of this formula, so none was compared.", "The relaxed crystal is itself among the listed phases, one from the Materials Project.", "r²SCAN+U can choose the wrong magnetic order, or give one to a crystal that really has none."], "caution": "Some of these results are doubtful; see the notes after them.", "values": {"formation_energy_eV_per_atom": -1.93, "energy_above_hull_meV_per_atom": 58, "band_gap_eV": 0.0, "states_at_fermi_level_per_eV_per_atom": 0.13, "unenhanced_sommerfeld_coefficient_mJ_per_K2_per_mol_of_atoms": 0.32, "density_g_per_cm3": 6.34, "volume_Å3_per_atom": 10.62, "magnetic_order": "ferromagnetic", "kind_of_order_is_decided_in_this_method": false, "net_moment_μB_per_formula_unit": 20.0, "dimensions_of_bonding": 3, "is_polar": true, "nearest_neighbours_Å": {"Mn–O": 1.92, "In–O": 2.12}, "neighbours": {"Mn1 and Mn5": "6 O at 1.94 to 2.25 Å [MnO₆ octahedron, uneven bonds, angles 82 to 99°]", "Mn2 and Mn4": "6 O at 1.92 to 2.01 Å [MnO₆ octahedron, angles 85 to 95°]", "Mn3": "7 O at 2.10 to 2.75 Å [1 more O at 2.97 Å]", "In1, In2 and In3": "7 O at 2.12 to 2.72 Å [more O from 2.91 Å]", "O1 and O6": "2 Mn (1 at 1.96 and 1 at 2.25 Å) and 2 In at 2.12 to 2.18 Å", "O2": "3 Mn (1 at 1.93, 1 at 1.94 and 1 at 2.15 Å) and 2 In at 2.48 and 2.66 Å", "O3": "3 Mn (1 at 1.96, 1 at 1.97 and 1 at 2.13 Å) and 1 In at 2.33 Å", "O4": "3 Mn (1 at 1.95, 1 at 1.98 and 1 at 2.42 Å) and 1 In at 2.14 Å", "O5": "3 Mn (2 at 1.94 and 1 at 2.56 Å) and 2 In at 2.17 and 2.62 Å", "O7": "3 Mn (1 at 1.92, 1 at 2.10 and 1 at 2.18 Å) and 1 In at 2.16 Å", "O8 and O11": "2 Mn at 1.99 to 2.01 Å and 2 In at 2.16 to 2.32 Å", "O9": "2 Mn at 1.96 and 1.97 Å (142° apart) and 3 In (1 at 2.19, 1 at 2.42 and 1 at 2.72 Å)", "O10": "3 Mn (1 at 1.95, 1 at 1.96 and 1 at 2.75 Å) and 2 In at 2.18 and 2.40 Å", "O12": "3 Mn (1 at 1.93, 1 at 2.18 and 1 at 2.19 Å) and 1 In at 2.13 Å"}, "shortest_distances_of_other_pairs_Å": {"Mn–In": 3.0, "Mn–Mn": 3.02, "In–In": 3.52}, "lowest_mixture_of_other_formulas": [{"formula": "Mn2O3", "space_group": "Pbca", "share_of_atoms": 0.625, "formation_energy_eV_per_atom": -2.018, "structure_is_from": "the Materials Project"}, {"formula": "In2O3", "space_group": "Ia-3", "share_of_atoms": 0.375, "formation_energy_eV_per_atom": -1.94, "structure_is_from": "the Materials Project"}], "energy_above_that_mixture_meV_per_atom": 58}, "structure": {"cell": {"a": 5.119, "b": 5.329, "c": 7.789, "alpha": 89.85, "beta": 88.8, "gamma": 89.76}, "sites": [["Mn", "1a", 0, 0, 0], ["Mn", "1a", 0.0034, 0.9987, 0.5072], ["Mn", "1a", 0.0181, 0.4478, 0.7612], ["Mn", "1a", 0.4959, 0.4978, 0.002], ["Mn", "1a", 0.5006, 0.4983, 0.5096], ["In", "1a", 0.4789, 0.9399, 0.7485], ["In", "1a", 0.523, 0.0593, 0.2624], ["In", "1a", 0.9745, 0.5587, 0.2453], ["O", "1a", 0.1279, 0.9374, 0.2719], ["O", "1a", 0.191, 0.6937, 0.9457], ["O", "1a", 0.1979, 0.7024, 0.5841], ["O", "1a", 0.3075, 0.1931, 0.9316], ["O", "1a", 0.3135, 0.1906, 0.559], ["O", "1a", 0.37, 0.4393, 0.2381], ["O", "1a", 0.6246, 0.56, 0.7727], ["O", "1a", 0.6972, 0.7973, 0.0813], ["O", "1a", 0.7002, 0.7963, 0.443], ["O", "1a", 0.7984, 0.2962, 0.0689], ["O", "1a", 0.8032, 0.2951, 0.4262], ["O", "1a", 0.8746, 0.0626, 0.7372]], "relaxed_in": "r²SCAN+U (U = 1.7 eV on Mn)", "before_relaxation": {"source": "a calculated one from the Alexandria database", "space_group": "P1", "cell": {"a": 5.199, "b": 5.406, "c": 7.922, "alpha": 89.88, "beta": 88.58, "gamma": 89.72}, "sites": [["Mn", "1a", 0, 0, 0], ["Mn", "1a", 0.0034, 0.9987, 0.5071], ["Mn", "1a", 0.0194, 0.4472, 0.7632], ["Mn", "1a", 0.4959, 0.4987, 0.0018], ["Mn", "1a", 0.5004, 0.4992, 0.5094], ["In", "1a", 0.4797, 0.9414, 0.7468], ["In", "1a", 0.5231, 0.0594, 0.264], ["In", "1a", 0.9739, 0.5582, 0.244], ["O", "1a", 0.1289, 0.9359, 0.2715], ["O", "1a", 0.1888, 0.6934, 0.945], ["O", "1a", 0.1998, 0.7009, 0.5872], ["O", "1a", 0.304, 0.194, 0.9277], ["O", "1a", 0.3143, 0.1915, 0.559], ["O", "1a", 0.3687, 0.4382, 0.2381], ["O", "1a", 0.6273, 0.563, 0.772], ["O", "1a", 0.6987, 0.7989, 0.0832], ["O", "1a", 0.6996, 0.7962, 0.4424], ["O", "1a", 0.7987, 0.2964, 0.0682], ["O", "1a", 0.8008, 0.297, 0.4244], ["O", "1a", 0.8736, 0.0661, 0.7374]]}}, "notes_on_the_results": {"notes": ["Through its 6 to 7 O, each Mn shares faces with 0 to 1 Mn and 0 to 2 In, edges with 0 to 4 Mn and 1 to 5 In, and corners with 3 to 7 Mn and 1 to 4 In. Through its 7 O, In1 shares a face with 1 Mn, edges with 6 Mn and 1 In, and corners with 5 Mn and 2 In. Through its 7 O, In2 shares a face with 1 Mn, edges with 4 Mn and 3 In, and corners with 5 Mn and 2 In. Through its 7 O, In3 shares a face with 1 Mn, edges with 5 Mn and 2 In, and corners with 3 Mn and 4 In.", "The magnetic order is undecided, since the lowest states are too close to rank with confidence.", "Occupations of the d shells' natural orbitals, out of 1 for each spin, with U = 1.7 eV on Mn: Mn1, majority 1.00 × 2, 0.99, 0.94, 0.59 and minority 0.21, 0.14, 0.07, 0.06, 0.05; Mn2, majority 1.00, 0.99 × 2, 0.68, 0.58 and minority 0.26, 0.23, 0.09 × 2, 0.07; Mn3, majority 0.99 × 3, 0.98 × 2 and minority 0.09, 0.07, 0.04 × 2, 0.03; Mn4, majority 1.00, 0.99 × 2, 0.70, 0.57 and minority 0.26, 0.22, 0.09 × 2, 0.07. Other sites are left out.", "The electrons with a U may settle in several states, and this is the lowest that a search found in this cell.", "Its electrons could fill whole bands, but these overlap the next by at least 0.98 eV.", "The crystal comes out as a metal with its U, which suits insulators: a U favours moments, and an order of charges or orbitals that would open a gap can be missed."]}, "run_times": {"relaxation_and_ground_state": ["The learned potential PET-OMat, first guess at the structure, which DFT may not use (20 atoms): 11 s on 4 vCPUs (AMD EPYC).", "r²SCAN+U single point, 55 runs (spin-polarised): from 15 s (20 atoms, 48 k-points) to 2.4 min (40 atoms, 224 k-points) on 16 vCPUs (AMD EPYC), summing to 40 min.", "r²SCAN+U single point, 2 runs (20 atoms, 24 k-points, spin-polarised, light settings): 19 to 20 s each on 4 vCPUs (AMD EPYC).", "r²SCAN+U search for the lowest filling of the orbitals, 2 runs (20 atoms, 12 k-points, spin-polarised, light settings): 23 to 42 s each on 4 vCPUs (AMD EPYC).", "r²SCAN+U relaxation, 4 runs (spin-polarised): from 93 s (20 atoms, 192 k-points, 5 steps) to 3.7 min (20 atoms, 192 k-points, 17 steps) on 16 vCPUs (AMD EPYC), summing to 11 min.", "r²SCAN+U single point with band energies, 3 runs (20 atoms, 448 k-points, spin-polarised): from 2.1 min (bands at 7 k-points) to 2.6 min (bands at 268 k-points) on 16 vCPUs (AMD EPYC), summing to 6.9 min.", "Together these used 16 vCPU-hours."]}}